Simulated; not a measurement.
{"material": "amorphous Bi₄₁La₃₀W₁₉Te₁₀ oxide", "nominal_atomic_percent": {"Bi": 14.46, "La": 10.58, "O": 64.73, "Te": 3.53, "W": 6.7}, "how_its_cells_were_made": "The learned potential PET-MAD-S 1.6 cooled 6 melts of about 101 atoms (starting temperature 3700 to 4400 K) at 81 to 96 K/ps, with its pressure corrected to DFT's, to 45% of their starting temperature, and then to 300 K in a few ps. VASP, in r²SCAN+rVV10 without spin, then relaxed each glass's atoms and volume at 0 K. Springs kept the hot anions from pairing. So fast a quench leaves more disorder than a real glass has, and the composition may really crystallise or unmix.", "cell": "Number 3 of 6. One cell's values scatter about the glass's.", "atoms_in_the_cell": {"Bi": 15, "La": 11, "O": 65, "Te": 4, "W": 6}, "structure": {"method": "A learned potential's quench, last relaxed in r²SCAN+rVV10 by our DFT code.", "cubic_cell_side_angstrom": 12.131, "positions_angstrom": {"Bi": [[8.67, 5.28, 0.54], [4.67, 0.85, 8.1], [11.98, 7.86, 10.07], [9.52, 9.73, 3.31], [10.87, 4.65, 9.19], [0.37, 2.9, 0.52], [11.73, 7.22, 1.95], [2.12, 3.38, 9.0], [2.07, 5.83, 11.73], [3.42, 9.53, 9.89], [0.58, 10.36, 4.24], [2.06, 9.42, 0.67], [4.4, 3.74, 5.88], [2.43, 0.59, 10.97], [9.03, 8.88, 11.97]], "La": [[7.47, 0.81, 5.22], [5.72, 7.46, 0.29], [8.4, 2.28, 10.45], [6.52, 6.74, 3.83], [3.75, 9.48, 6.47], [5.83, 11.48, 11.86], [3.64, 0.96, 2.61], [7.97, 6.84, 8.95], [2.65, 4.47, 2.77], [1.79, 1.13, 5.84], [5.08, 3.19, 11.34]], "O": [[0.61, 5.83, 10.13], [5.29, 11.24, 2.13], [11.17, 10.46, 10.98], [2.02, 6.32, 4.08], [1.78, 9.85, 8.11], [2.02, 11.91, 3.9], [4.22, 6.33, 2.46], [3.65, 2.06, 9.67], [6.02, 1.67, 3.39], [1.91, 2.41, 1.86], [4.13, 11.67, 9.98], [5.42, 10.59, 4.83], [6.62, 1.47, 11.62], [6.93, 5.88, 1.73], [7.44, 11.74, 9.62], [1.29, 0.6, 8.56], [8.5, 9.19, 8.87], [10.24, 1.0, 11.4], [10.18, 3.97, 11.01], [0.22, 11.46, 6.41], [7.62, 8.91, 3.97], [7.7, 11.34, 3.33], [11.98, 2.47, 4.99], [3.93, 0.78, 0.32], [3.5, 11.82, 6.74], [0.0, 9.28, 2.32], [11.27, 7.56, 12.02], [5.75, 7.63, 9.84], [0.76, 4.88, 1.16], [1.85, 10.63, 10.89], [2.18, 3.57, 11.19], [4.78, 3.4, 1.69], [3.23, 2.45, 7.19], [2.11, 9.13, 4.92], [7.04, 9.47, 0.22], [0.33, 12.13, 0.83], [8.87, 5.79, 4.12], [4.57, 5.66, 10.86], [3.23, 2.76, 4.41], [4.14, 9.33, 12.01], [10.76, 0.28, 3.67], [5.83, 10.02, 7.95], [10.71, 5.61, 6.37], [5.99, 5.77, 7.98], [5.6, 8.63, 2.54], [10.25, 6.63, 9.35], [5.9, 4.35, 4.11], [7.34, 4.06, 11.68], [8.36, 1.9, 7.44], [9.37, 8.2, 1.83], [8.28, 7.15, 6.51], [9.67, 10.96, 1.17], [1.69, 7.33, 1.35], [8.63, 4.4, 8.73], [3.63, 7.51, 8.19], [6.36, 2.98, 9.01], [10.94, 2.82, 2.26], [8.15, 11.23, 6.79], [8.06, 6.93, 11.46], [1.93, 8.1, 10.98], [4.44, 7.6, 4.94], [3.5, 4.86, 8.64], [9.03, 2.39, 4.44], [10.52, 8.09, 4.75], [5.83, 2.22, 6.24]], "Te": [[7.39, 3.49, 7.5], [0.4, 11.11, 8.24], [6.43, 3.34, 2.62], [3.18, 7.67, 3.49]], "W": [[9.65, 6.66, 5.46], [7.5, 10.55, 8.3], [10.91, 11.69, 0.08], [6.23, 10.19, 3.31], [4.66, 6.32, 9.04], [10.7, 2.03, 3.84]]}}, "density": {"method": "The volume that VASP's r²SCAN+rVV10 gave after the learned potential's quench.", "known_error": "It was 4% from the measured density (root mean square) in 45 oxide glasses and dense films.", "g_per_cm3": 6.81}, "thermal_conductivity": {"method": "Calculated by the harmonic theory of Allen and Feldman, in r²SCAN+rVV10 without spin, by our plane-wave PAW DFT code. That relaxed the cell's atoms again at its volume, to 0.003 eV/Å, and found its force constants by perturbation theory, at 500 eV and Γ. They were interpolated to 4×4×4 wavevectors, with the long-ranged forces of the Born charges. A mode's diffusivity sums its couplings to the others by the heat flux, and we gave that sum's delta function a Gaussian's standard deviation of 0.81 meV, which is four spacings of the lower half of the modes. The modes have Bose–Einstein statistics, and the structure is frozen at every temperature. Anharmonicity, the long free paths of sound waves, any electrons' heat and a film's interfaces are left out.", "known_error": "It usually reads low, and it failed its check on films. For about 55 bulk oxide glasses at room temperature, it gave a median 0.8 of the measured value, and 0.65 to 1.1 for eight in ten. About a quarter of those were measured as diffusivities, which we multiplied by our own heat capacities. For 19 oxide and nitride films the median was 0.8 too, but that range was 0.5 to 1.6, and it predicted the changes between one laboratory's films no better than assuming none. In–Zn and In–Ga–Zn oxides read 0.45 to 0.75, and no oxide of Hf or Zr could be checked. Other temperatures are nearly unchecked, and the cold values can be much lower still, as Si₃N₄'s was at 100 K.", "at_300_k_w_per_m_k": 0.452, "along_x_y_and_z_at_300_k_w_per_m_k": [0.401, 0.51, 0.444], "by_temperature_w_per_m_k": {"100 K": 0.275, "150 K": 0.347, "200 K": 0.396, "250 K": 0.429, "300 K": 0.452, "400 K": 0.48, "500 K": 0.495, "600 K": 0.505}}, "dielectric_response": {"method": "Perturbation theory in r²SCAN+rVV10 by our DFT code, on a shifted 2×2×2 mesh, with the ions' part from the harmonic modes at Γ. One soft mode can dominate that part in a cell.", "known_error": "These weren't themselves checked against measurements. In 356 oxide cells both constants were a median 2% above those of a method in VASP, whose static constant erred by about 25% against measured oxides. That one was 1.6 to 1.8 times too high for five of nine films with much La or Zr, and only 0.4 to 0.6 of the four highest measured constants, those of Nb₂O₅, SrTa₂O₆, LaLuO₃ and a bismuth borate.", "electronic_dielectric_constant": 4.16, "static_dielectric_constant": 20.4, "mean_born_charges_e": {"Bi": 3.85, "La": 4.27, "O": -2.24, "Te": 3.51, "W": 4.45}}, "run_times": ["r²SCAN+rVV10 relaxation, perturbation theory with a field and Allen–Feldman sums in our DFT code (101 atoms): 839 s on 16 vCPUs (AMD EPYC)."]}